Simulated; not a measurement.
{"formula": "Fe5Sb(PO4)6", "space_group": "P1", "property": "band gap and magnetic moments under pressure", "method": {"name": "r²SCAN+U (U = 2.5 eV on Fe), from cells of slightly less and more volume with the shape and atoms relaxed, at 0 K", "program": "dft", "known_error": "In our tests of r²SCAN on nine mostly stiff crystals without moments, the gap's dE/d ln V was on average 1.0 eV from the measured one and its dE/dP 7 meV per GPa, though a soft crystal's error per GPa can be many times that, and those tests say nothing of a magnet's slopes."}, "notes": ["The slopes leave out spin–orbit coupling, which can change them.", "The remaining notes are on the crystal's structure and ground state.", "In our tests on oxides, the gap in r²SCAN with a U missed measured ones by 0.5 eV on average, and was about as often too wide as too narrow.", "r²SCAN+U can choose the wrong magnetic order, or give one to a crystal that really has none.", "With a U, an order of the d orbitals can distort a crystal far more than it really does."], "caution": "The crystal's structure or ground state is in some doubt; see the notes after the results.", "values": {"gap_slope_with_pressure_meV_per_GPa": -15.6, "gap_slope_with_log_volume_eV": 2.16, "least_direct_gap_slope_with_log_volume_eV": 3.25, "log_moment_slope_with_log_volume": 0.04, "hydrostatic_bulk_modulus_GPa": 139}, "structure": {"cell": {"a": 8.472, "b": 8.536, "c": 8.541, "alpha": 60.42, "beta": 60.64, "gamma": 60.67}, "sites": [["Fe", "1a", 0, 0, 0], ["Fe", "1a", 0.1367, 0.1405, 0.1401], ["Fe", "1a", 0.3498, 0.3496, 0.3489], ["Fe", "1a", 0.4931, 0.4942, 0.4945], ["Fe", "1a", 0.6364, 0.6383, 0.6382], ["Sb", "1a", 0.8504, 0.8522, 0.8512], ["P", "1a", 0.0397, 0.4499, 0.7401], ["P", "1a", 0.2459, 0.9501, 0.5348], ["P", "1a", 0.4471, 0.7398, 0.0396], ["P", "1a", 0.5342, 0.2464, 0.95], ["P", "1a", 0.739, 0.0407, 0.4484], ["P", "1a", 0.9474, 0.5348, 0.2467], ["O", "1a", 0.0001, 0.6116, 0.8055], ["O", "1a", 0.0463, 0.2609, 0.9072], ["O", "1a", 0.0787, 0.9333, 0.7373], ["O", "1a", 0.1059, 0.5042, 0.3032], ["O", "1a", 0.1739, 0.9913, 0.3839], ["O", "1a", 0.2374, 0.437, 0.5855], ["O", "1a", 0.2551, 0.9046, 0.0493], ["O", "1a", 0.301, 0.1088, 0.5045], ["O", "1a", 0.3834, 0.1735, 0.9903], ["O", "1a", 0.4004, 0.7533, 0.5584], ["O", "1a", 0.436, 0.5828, 0.2342], ["O", "1a", 0.4969, 0.6745, 0.8821], ["O", "1a", 0.5038, 0.3001, 0.1089], ["O", "1a", 0.5547, 0.4031, 0.7547], ["O", "1a", 0.5831, 0.2362, 0.4343], ["O", "1a", 0.6072, 0.8083, 0.0023], ["O", "1a", 0.6737, 0.8828, 0.4964], ["O", "1a", 0.7382, 0.0797, 0.9329], ["O", "1a", 0.7492, 0.556, 0.4013], ["O", "1a", 0.8039, 0.0033, 0.6104], ["O", "1a", 0.8839, 0.4978, 0.6709], ["O", "1a", 0.905, 0.0515, 0.2585], ["O", "1a", 0.932, 0.7369, 0.0792], ["O", "1a", 0.9887, 0.3847, 0.1748]], "relaxed_in": "r²SCAN+U (U = 2.5 eV on Fe)", "starting_structure": "a calculated one from the Materials Project"}, "ground_state": {"method": "r²SCAN+U", "program": "dft", "energy_above_hull_meV_per_atom": 23, "band_gap_eV": 1.71, "band_gap_with_spin_orbit_eV": 1.69, "magnetic_order": "ferrimagnetic", "kind_of_order_is_decided_in_this_method": false}, "notes_on_the_results": {"notes": ["With 2% less and more volume (steps of 0.02 in ln V), and the shape and atoms relaxed, in the same magnetic order, the pressure changes by +2.91 and −2.65 GPa, which is a bulk modulus of 139 GPa. Each 1% of volume changes a by 0.33%, b by 0.45% and c by 0.40%, and the angles too.", "The r²SCAN+U gap changes by −42 meV when squeezed and by +45 meV when stretched, so dE/d ln V is 2.16 eV and dE/dP is −15.6 meV per GPa.", "The least direct gap changes by −64 meV when squeezed and by +66 meV when stretched, so its dE/d ln V is 3.25 eV and its dE/dP is −23.4 meV per GPa.", "The integral of the spin density's size, which is 0.63 μB per atom, changes by −0.09% when squeezed and by +0.09% when stretched, so d ln m/d ln V is 0.04. The net moment doesn't change.", "The remaining notes are on the crystal's structure and ground state.", "The crystal's structure is within 0.1 Å of space group R3.", "The crystal's relaxation began in space group R3 with 36 atoms in the primitive cell, and didn't keep that symmetry.", "The magnetic order is undecided, since the lowest states are too close to rank with confidence."]}, "run_times": {"this_property": ["r²SCAN+U relaxation in a fixed cell, 11 runs (36 atoms, 108 k-points, spin-polarised): from 5.5 min (2 steps) to 18 min (7 steps) on 16 vCPUs (AMD EPYC), summing to 2.4 h.", "r²SCAN+U single point with band energies, 3 runs (36 atoms, 108 k-points, bands at 52 k-points, spin-polarised): 2.1 to 4.2 min each on 16 vCPUs (AMD EPYC), summing to 10 min.", "Together these used 40 vCPU-hours."]}}